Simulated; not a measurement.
{"formula": "Cs6Cl5", "space_group": "C2/m", "property": "orbital make-up of the electronic states", "method": {"name": "r²SCAN+rVV10, with Löwdin's projections of the states", "program": "our DFT code", "known_error": "In our tests on 61 crystals, our DFT code and VASP agreed within 0.05 eV on a centre and 1 point on a share nine times in ten, but another choice of orbitals often changes a share by 10 to 60% of itself, and typically moves a centre by 0.1 eV, or by 0.3 for an early metal's d and 0.7 for a metal's p."}, "notes": ["Our DFT code projects the states on free atoms' orbitals, made orthogonal by Löwdin's method, and our own script averages over energy, so counts and shares are approximate.", "A shell's centre is the mean energy of the middle 80% of its filled states, over all its element's atoms, and its marks are the means around their 10% and 90% points. Its count includes its share of the bonds, so a formally empty shell has one too.", "Energies are from the valence-band top, and states are counted down to −17 eV. A shell may have gaps between its marks, so its centre is a mean and needn't be a level. Weight in a distant band can pull a mark far out, and the centre too.", "The shares of the highest filled and the lowest empty state are means over any states that are degenerate with them. Those within 0.3 eV can differ, since a flatter band nearby can outweigh that state.", "The empty d shell of Cs isn't projected on, so the other atoms' shares take in part of that weight.", "These states are calculated without spin–orbit coupling, which would split Cs 5p.", "The remaining notes are on the crystal's structure and ground state.", "r²SCAN+rVV10 can choose the wrong magnetic order, or give one to a crystal that really has none."], "caution": "Some of these results are doubtful; see the notes after them.", "values": {"filled_shells": {"Cs 5p": {"electrons_per_atom": 6.0, "centre_eV": -10.58, "lower_mark_eV": -10.8, "upper_mark_eV": -10.5}, "Cl 3p": {"electrons_per_atom": 5.8, "centre_eV": -4.98, "lower_mark_eV": -5.2, "upper_mark_eV": -4.8}}, "shares_within_0.3_eV_of_the_valence_band_top_percent": {"Cl 3p": 3, "the rest": 97}, "shares_within_0.3_eV_of_the_conduction_band_bottom_percent": {"Cl 3p": 3, "the rest": 97}, "shares_of_the_highest_filled_state_percent": {"Cl 3p": 4, "the rest": 96}, "shares_of_the_lowest_empty_state_percent": {"Cl 3p": 3, "the rest": 97}}, "structure": {"cell": {"a": 8.523, "b": 14.768, "c": 8.525, "beta": 109.48}, "sites": [["Cs", "4i", 0.2471, 0, 0.752], ["Cs", "8j", 0.2476, 0.1684, 0.2483], ["Cl", "2a", 0, 0, 0], ["Cl", "4g", 0, 0.3339, 0], ["Cl", "4h", 0, 0.1668, 0.5]], "relaxed_in": "r²SCAN+rVV10", "starting_structure": "a calculated one from the Alexandria database"}, "ground_state": {"method": "r²SCAN+rVV10", "program": "our DFT code", "energy_above_hull_meV_per_atom": 53, "magnetic_order": "antiferromagnetic"}, "notes_on_the_results": {"notes": ["The highest energy at which Cs 5p holds most of the states is −10.43 eV, and the next band begins 5.05 eV above that.", "The rest of the states lies in shells that aren't named, such as most elements' outer s, or in no orbital, as between the atoms. At the valence-band top and conduction-band bottom it is so large that the named shells are a poor description. Most metals' empty p shells aren't projected on, so their neighbours' counts and shares take in part of that weight.", "The remaining notes are on the crystal's structure and ground state.", "Each spin is spread over several atoms or lies between them. The spin density's absolute value adds up to 0.95 μB per formula unit, and the moments within atomic spheres, without their signs, to 0.11. The state that counts as parallel spins has a net moment of 1.00 μB per formula unit."]}, "run_times": {"this_property": ["Our DFT code, r²SCAN+rVV10 single point with density of states (22 atoms, 36 k-points, 175-point k-mesh for the density of states, spin-polarised): 1.8 min on 16 vCPUs (Intel Xeon)."]}}